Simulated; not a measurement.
{"formula": "Sc4Mg5Zr", "space_group": "P4/mmm", "property": "relaxed structure and formation energy", "method": {"name": "r²SCAN", "program": "dft", "known_error": "On alloys and other crystals with few anions or none in our tests, it missed measured formation enthalpies by 0.05 eV per atom and volumes by 1.5% on average. Its competing phases and elements may have used any of our builds. Put on one zero, their energies agreed within 0.13 meV per atom in nine of ten, but about one magnetic run in fifty ended in another state."}, "notes": ["A learned potential took the relaxation's first steps, and DFT finished it. No distortion of lower symmetry was looked for, except any that an order of spins or orbitals brings, so the crystal may be unstable against one.", "The hull is built from a list of measured and predicted phases of these elements, in the same method. Most of those were relaxed by a learned potential and then loosely by DFT, which in a few left the potential's cell as it was.", "In our tests the cohesive energies of 22 transition metals missed by 0.4 eV per atom on average, and a compound carries its elements' errors in proportion.", "The states at the Fermi level are averaged over about 0.1 eV.", "A label such as Sc1 counts that element's sites, in the structure's order.", "The formation energy is relative to hcp Sc (ferromagnetic in r²SCAN, unlike the real metal; the moments lower that metal by about 40 meV per Sc atom), hcp Mg and ω-Zr (lower in r²SCAN than its usual form).", "Our list of phases has no other structure of this formula, so none was compared."], "caution": "Some of these results are doubtful; see the notes after them.", "structure": {"cell": {"a": 3.556, "c": 18.16}, "sites": [["Sc", "2g", 0, 0, 0.1008], ["Sc", "2g", 0, 0, 0.3049], ["Mg", "1c", 0.5, 0.5, 0], ["Mg", "2h", 0.5, 0.5, 0.2028], ["Mg", "2h", 0.5, 0.5, 0.4028], ["Zr", "1b", 0, 0, 0.5]], "relaxed_in": "r²SCAN", "before_relaxation": {"source": "a calculated one from the Alexandria database", "space_group": "P4/mmm", "cell": {"a": 3.561, "c": 18.076}, "sites": [["Sc", "2g", 0, 0, 0.1003], ["Sc", "2g", 0, 0, 0.3044], ["Mg", "1c", 0.5, 0.5, 0], ["Mg", "2h", 0.5, 0.5, 0.2022], ["Mg", "2h", 0.5, 0.5, 0.4023], ["Zr", "1b", 0, 0, 0.5]]}}, "values": {"formation_energy_eV_per_atom": -0.013, "energy_above_hull_meV_per_atom": 33, "cohesive_energy_eV_per_atom": 3.05, "band_gap_eV": 0.0, "states_at_fermi_level_per_eV_per_atom": 0.93, "unenhanced_sommerfeld_coefficient_mJ_per_K2_per_mol_of_atoms": 2.19, "density_g_per_cm3": 2.84, "volume_Å3_per_atom": 22.96, "magnetic_order": "antiferromagnetic", "kind_of_order_is_decided_in_this_method": false, "net_moment_μB_per_formula_unit": 0.0, "dimensions_of_bonding": 3, "is_polar": false, "nearest_neighbours_Å": {"Mg–Zr": 3.07, "Sc–Mg": 3.08}, "neighbours": {"Sc1": "8 Mg (4 at 3.11 and 4 at 3.12 Å) and 6 Sc (4 at 3.56, 1 at 3.66 and 1 at 3.71 Å)", "Sc2": "8 Mg (4 at 3.08 and 4 at 3.12 Å), 1 Zr at 3.54 Å and 4 Sc at 3.56 Å", "Mg1": "8 Sc at 3.11 Å and 4 Mg at 3.56 Å", "Mg2": "8 Sc at 3.12 Å and 6 Mg (4 at 3.56, 1 at 3.63 and 1 at 3.68 Å)", "Mg3": "4 Zr at 3.07 Å, 4 Sc at 3.08 Å and 6 Mg (1 at 3.53, 4 at 3.56 and 1 at 3.63 Å)", "Zr": "8 Mg at 3.07 Å, 2 Sc at 3.54 Å and 4 Zr at 3.56 Å"}, "lowest_mixture_of_other_formulas": [{"formula": "ScMg", "space_group": "Pm-3m", "share_of_atoms": 0.6, "formation_energy_eV_per_atom": -0.039, "structure_is_from": "the Materials Project"}, {"formula": "ScMg2Zr", "space_group": "P4mm", "share_of_atoms": 0.4, "formation_energy_eV_per_atom": -0.057, "structure_is_from": "Alexandria"}], "energy_above_that_mixture_meV_per_atom": 33}, "notes_on_the_results": {"notes": ["The magnetic order is undecided, since the lowest states are too close to rank with confidence. DFT often gives a metal weak moments that the real one lacks, so this one's may not be real."]}, "run_times": {"relaxation_and_ground_state": ["The learned potential PET-MAD, first guess at the structure, which DFT may not use (10 atoms): 16 s on 4 vCPUs (AMD EPYC).", "r²SCAN single point, 10 runs (10 atoms): from 8 s (144 k-points, light settings) to 30 s (144 k-points, spin-polarised, light settings) on 4 vCPUs (AMD EPYC), summing to 3.2 min.", "r²SCAN single point, 5 runs (spin-polarised): from 11 s (20 atoms, 72 k-points, light settings) to 23 s (20 atoms, 98 k-points, light settings) on 16 vCPUs (AMD EPYC), summing to 87 s.", "r²SCAN relaxation, 2 runs (10 atoms): 12 s (392 k-points, 4 steps) and 29 s (256 k-points, spin-polarised, 6 steps) on 16 vCPUs (AMD EPYC).", "r²SCAN single point with band energies (10 atoms, 392 k-points, bands at 124 k-points, spin-polarised): 23 s on 16 vCPUs (AMD EPYC).", "Together these used 54 vCPU-minutes."]}}